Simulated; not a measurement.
{"formula": "NbMnRuSn", "space_group": "F-43m", "property": "altermagnetism and spin splitting", "method": {"name": "r²SCAN", "program": "dft", "known_error": "Its classing of a given order agreed with a second analysis for all 137 antiferromagnets in our tests, so it is as sure as the calculated order and structure."}, "notes": ["The values leave out spin–orbit coupling.", "The remaining notes are on the crystal's structure and ground state.", "r²SCAN can give a metal moments that are too large, or that the real one lacks, and can choose the wrong order."], "caution": "The crystal's structure or ground state is in some doubt; see the notes after the results.", "values": {"is_altermagnet": false, "largest_spin_moment_within_a_sphere_μB": 3.47}, "structure": {"cell": {"a": 6.374}, "sites": [["Nb", "4a", 0, 0, 0], ["Mn", "4c", 0.25, 0.25, 0.25], ["Ru", "4d", 0.75, 0.75, 0.75], ["Sn", "4b", 0.5, 0.5, 0.5]], "relaxed_in": "r²SCAN", "starting_structure": "a calculated one from the Open Quantum Materials Database"}, "ground_state": {"method": "r²SCAN", "program": "dft", "energy_above_hull_meV_per_atom": 83, "magnetic_order": "antiferromagnetic"}, "notes_on_the_results": {"notes": ["In the calculated order, spins are opposed in 2/3 of the Mn–Mn pairs at 4.51 Å and in none at 6.37 Å. The real crystal's pattern can be another.", "It isn't an altermagnet, since a translation takes one spin's atoms to the other's, which makes the two spins' bands the same at every k-point. None of the orders that were searched is one.", "The remaining notes are on the crystal's structure and ground state.", "In its magnetic order, a distortion strains the crystal by up to 0.4%, which is averaged out in the structure that is given."]}}